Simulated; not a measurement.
{"formula": "K2Mg2BiSb", "space_group": "P4mm", "property": "refractive index and optical absorption", "method": {"name": "r²SCAN with spin–orbit coupling, by independent particles, with the shift that would give HSE06's gap without the coupling, and without excitons, local fields or phonons", "program": "dft", "known_error": "In our tests it missed 15 measured gaps of compounds of Tl, Pb or Bi by 0.4 eV on average, mostly too low, and eight refractive indices were 4% too high."}, "notes": ["Each transition is smeared by 0.1 eV, which limits how well an onset is placed.", "The remaining notes are on the crystal's structure and ground state.", "Without spin–orbit coupling, the gap in r²SCAN+rVV10 of a compound of Pb, Bi or Po can be far wider than the real one, as it is in PbTe and Bi₂Te₃.", "With spin–orbit coupling a gap in r²SCAN+rVV10 is usually too narrow, so it needn't be nearer the real one than the gap without."], "caution": "Some of these results are doubtful; see the notes after them.", "structure": {"cell": {"a": 4.837, "c": 8.251}, "sites": [["K", "1a", 0, 0, 0], ["K", "1b", 0.5, 0.5, 0.2964], ["Mg", "2c", 0.5, 0, 0.6533], ["Bi", "1a", 0, 0, 0.4445], ["Sb", "1b", 0.5, 0.5, 0.8524]], "relaxed_in": "r²SCAN+rVV10", "starting_structure": "a calculated one from the Open Quantum Materials Database"}, "values": {"refractive_index_at_long_wavelengths": 2.86, "electronic_permittivity": 8.15, "refractive_index_at_589_nm": 3.51, "refractive_index_at_589_nm_by_polarisation": {"across c": 3.57, "along c": 3.39}, "birefringence_at_long_wavelengths": 0.116, "birefringence_at_589_nm": 0.181, "abbe_number": null, "onset_of_direct_absorption_at_1_per_μm_eV": 1.33, "onset_above_band_gap_eV": 0.21, "onset_of_direct_absorption_at_10_per_μm_eV": 2.24, "direct_absorption_at_589_nm_per_μm": 6.1, "efficiency_of_an_ideal_solar_cell_0.5_μm_thick_by_direct_absorption_percent": 27.4}, "ground_state": {"method": "r²SCAN+rVV10", "program": "dft", "energy_above_hull_meV_per_atom": 1, "magnetic_order": "none"}, "notes_on_the_results": {"notes": ["Every transition is moved up by 0.04 eV, which without the coupling would make the least direct gap 1.52 eV, as in HSE06. The coupling narrows r²SCAN's least direct gap by 0.40 eV, to 1.08 eV, which the shift makes 1.12 eV. It narrows r²SCAN's band gap by 0.40 eV, and the same change turns the 1.52 eV in HSE06 into 1.12 eV.", "Some polarisation reaches 1 per μm at 1.24 eV, and at 1.53 eV all of them do, a spread of 0.29 eV. By axis, it is first reached at 1.24 eV across c and 1.53 eV along c.", "Up to 8 eV, the mean ε₂, smoothed by 0.1 eV, has a peak of 17 at 3.4 eV.", "Light of 589 nm lies above the direct gap, so the index there is the real part of a complex one, which we haven't tested and which can change fast with the wavelength. The mean index rises by 0.3601 from 656 to 486 nm, for an Abbe number of 7.0, which doesn't count, since the crystal absorbs at or near those wavelengths.", "Sunlight (AM1.5G) offers 43.9 mA/cm² above the band gap of 1.12 eV, of which a film 500 nm thick on a mirror, with no reflection at its front, absorbs 36.3. With only the radiative loss of a perfect absorber with that gap, a film's efficiency would be 27.4%.", "Without the coupling, by the same functional and shift, absorption would reach 1 per μm at 1.61 eV, which is 0.09 eV above its band gap of 1.52 eV; the spread between polarisations would be 0.41 eV; at 589 nm the absorption would be 4.3 per μm and the index 3.41; a film's efficiency would be 28.0%."]}, "run_times": {"this_property": ["r²SCAN single point, 2 runs (6 atoms): 7 s (75 k-points) and 12 s (192 k-points) on 4 vCPUs (Intel Xeon).", "r²SCAN single point with band energies, 2 runs (6 atoms, 75 k-points): 8 s (bands at 12 k-points) and 16 s (bands at 59 k-points) on 4 vCPUs (Intel Xeon).", "HSE06 single point with band energies (6 atoms, 72 k-points, bands at 4 k-points): 26 s on 16 vCPUs (Intel Xeon).", "r²SCAN+SOC single point with band energies (6 atoms, 75 k-points, with a search for the band edges over many further k-points): 8 s on 16 vCPUs (Intel Xeon).", "r²SCAN+SOC single point with independent-particle optics (6 atoms, 108 k-points, 13,500-point k-mesh for the optics, 136 bands): 8.8 min on 16 vCPUs (Intel Xeon).", "r²SCAN single point with independent-particle optics (6 atoms, 108 k-points, 13,500-point k-mesh for the optics, 68 bands): 75 s on 16 vCPUs (Intel Xeon).", "r²SCAN single point with independent-particle optics (6 atoms, 96 k-points, 48-point k-mesh for the optics, 68 bands, k·p interpolation between the k-points): 26 s on 4 vCPUs (Intel Xeon).", "Together these used 2.9 vCPU-hours."]}}